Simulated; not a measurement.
{"formula": "K2TaWO6", "space_group": "Fm-3m", "property": "band gap", "method": {"name": "HSE06, without phonons or spin–orbit coupling", "program": "dft", "known_error": "In our tests HSE06 left no gap in two magnets that are measured to have one of about 1 eV or more."}, "notes": ["The calculation keeps the crystal's symmetry, so it could miss a gap that needs orbitals or charges to order, or atoms to pair.", "Spin–orbit coupling, which is left out, can open a gap in a partly filled 4d or 5d shell.", "An atomic sphere holds only a third to three quarters of a 4d or 5d ion's spin.", "The remaining notes are on the crystal's structure and ground state.", "The magnetic orders were compared without spin–orbit coupling, which is strong on W, and can change which is lowest.", "r²SCAN+U can choose the wrong magnetic order, or give one to a crystal that really has none.", "A U can give moments to a compound with one d electron that really has none, as it does the metal SrVO₃, and VO₂, whose ions really pair."], "caution": "Some of these results are doubtful; see the notes after them.", "values": {"band_gap_eV": 0.0, "sizes_of_the_largest_moments_within_atomic_spheres_μB": {"W": 0.23}}, "structure": {"cell": {"a": 7.922}, "sites": [["K", "8c", 0.25, 0.25, 0.25], ["Ta", "4a", 0, 0, 0], ["W", "4b", 0.5, 0.5, 0.5], ["O", "24e", 0.2527, 0, 0]], "relaxed_in": "r²SCAN+U (U = 3 eV on W)", "starting_structure": "a calculated one from the Alexandria database"}, "ground_state": {"method": "r²SCAN+U", "program": "dft", "energy_above_hull_meV_per_atom": 21, "band_gap_eV": 0.0, "band_gap_with_spin_orbit_eV": 0.0, "magnetic_order": "antiferromagnetic", "kind_of_order_is_decided_in_this_method": false}, "notes_on_the_results": {"notes": ["Those differ slightly, which adds to the error of any difference between the runs, and can by itself fail a check.", "HSE06's state is the lower of two that were found with the d or f orbitals filled differently, by 4 meV per atom.", "HSE06's run for the gap ends with other moments than the ground state's: the net moment per formula unit goes from 0.00 to 0.67 μB.", "The remaining notes are on the crystal's structure and ground state.", "The lowest calculated mixture of competing phases rests on the fitted energy of W, with which that metal's compounds are usually off by 0.1 eV for each of its atoms, and seldom by over 0.3. Alloys and other metal-rich compounds of W are left out in r²SCAN+U, and one of them might lower the mixture.", "The magnetic order is undecided, since the lowest states are too close to rank with confidence.", "The crystal comes out as a metal with its U, which suits insulators: a U favours moments, and an order of charges or orbitals that would open a gap can be missed."]}, "run_times": {"this_property": ["HSE06 single point with band energies, 2 runs (40 atoms, 36 k-points, bands at 6 k-points, spin-polarised): 70 s to 2.9 min each on 32 vCPUs (AMD EPYC).", "PBEsol+U single point, 4 runs (40 atoms, 9 k-points, spin-polarised): 10 to 30 s each on 4 vCPUs, summing to 65 s.", "PBEsol+U search for the lowest filling of the orbitals (40 atoms, 9 k-points, spin-polarised, light settings): 14 min on 4 vCPUs (Intel Xeon).", "PBEsol+U single point (40 atoms, 9 k-points, spin-polarised): 27 s on 4 vCPUs (Intel Xeon).", "Together these used 3.2 vCPU-hours."]}}